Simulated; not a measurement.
{"formula": "BaRuO3", "space_group": "R-3m", "property": "relaxed structure and ground state", "method": {"name": "rev-vdW-DF2", "program": "VASP 6.6.1", "in_general": "The crystal is relaxed with density functional theory in VASP, a plane-wave PAW code, using rev-vdW-DF2, a nonlocal van der Waals functional, with spin. DFT starts from a learned potential's guess (PET-MAD or PET-OMat) where that lies near the starting structure, and from the starting structure too where the guess goes far. A few collinear magnetic orders are tried wherever a moment survives, and the relaxation keeps the starting symmetry unless such an order lowers it. All this is at 0 K, for perfectly ordered crystals, without zero-point energy, spin–orbit coupling or a Hubbard U. VASP gives the energies, forces and stresses, and our own optimiser moves the atoms and the cell, with the stress corrected for the finite cutoff.", "caveats": ["The ground state's runs didn't search the filling of the open d or f shell, so a state of lower energy, perhaps with a gap, may have been missed."]}, "values": {"volume_Å3_per_atom": 13.7, "density_g_per_cm3": 6.94, "formation_energy_eV_per_atom": -2.003, "band_gap_eV": 0.0, "magnetic_order": "antiferromagnetic", "net_spin_moment_μB_per_formula_unit": 0.0, "largest_atomic_spin_moment_μB": 0.27}, "structure": {"cell": {"a": 5.736, "c": 21.643}, "sites": [["Ba", "3a", 0, 0, 0], ["Ba", "6c", 0, 0, 0.2186], ["Ru", "3b", 0, 0, 0.5], ["Ru", "6c", 0, 0, 0.383], ["O", "9e", 0.5, 0, 0], ["O", "18h", 0.157, 0.843, 0.5587]], "relaxed_in": "rev-vdW-DF2", "starting_structure": "a calculated one from the Materials Project", "before_relaxation": {"space_group": "R-3m", "cell": {"a": 5.795, "c": 21.589}, "sites": [["Ba", "3a", 0, 0, 0], ["Ba", "6c", 0, 0, 0.2179], ["Ru", "3b", 0, 0, 0.5], ["Ru", "6c", 0, 0, 0.3831], ["O", "9e", 0.5, 0, 0], ["O", "18h", 0.156, 0.844, 0.5585]]}}, "notes_on_the_results": {"notes": ["Relaxed BaRuO₃: space group R-3m, 15 atoms in the primitive cell, 13.70 Å³ per atom, 6.94 g/cm³", "Neighbours: Ba1 has 12 O (6 at 2.87 and 6 at 2.92 Å) [BaO₁₂ cuboctahedron]. Ba2 has 12 O (6 at 2.87, 3 at 2.97 and 3 at 2.98 Å) [BaO₁₂ anticuboctahedron]. Ru1 has 6 O at 2.01 Å and 2 Ru at 2.53 Å [RuO₆ octahedron, angles 84 to 96°]. Ru2 has 6 O (3 at 1.97 and 3 at 2.01 Å) and 1 Ru at 2.53 Å [RuO₆ octahedron, angles 85 to 93°]. O1 has 2 Ru at 1.97 Å (180° apart) and 4 Ba (2 at 2.87 and 2 at 2.98 Å). O2 has 2 Ru at 2.01 Å (78° apart) and 4 Ba (2 at 2.87, 1 at 2.92 and 1 at 2.97 Å). The shortest Ba–Ru distance is 3.48 Å.", "Formation energy: −2.003 eV per atom, from bcc Ba (space group Im-3m), hcp Ru (space group P6_3/mmc) and O₂ molecules.", "Magnetism: undecided, since the lowest states are too close to rank with confidence. The results here are for one of them, which is antiferromagnetic, with no net moment. Spins are opposed in all of the Ru2–Ru2 pairs at 3.95 Å and in all at 5.07 Å. The spins form alternating (001) layers, 2.1 to 5.1 Å apart. The pairs that O bridges at over 140° are Ru–O–Ru at 3.95 Å (180°), all opposed. The moments within atomic spheres, whose radii are about 0.4 of each atom's shortest bond and so grow with it, are Ru2 ±0.25, O2 ±0.03 μB.", "This is the lowest state found from ten collinear starts. On the structure relaxed from parallel spins, rougher runs with fewer k-points give the states these energies in meV per magnetic atom, by the share of pairs that are opposed: this order (all of Ru2–Ru2 at 3.95 Å), −2.2; no moments, 0. With the full k-points, and relaxed only where that promised a gain, this state lies 1.0 meV per magnetic atom below the state without moments. Relaxing this order promised next to no gain, so its structure is the one to which the parallel start relaxed. The atoms that count as magnetic here are 2/3 of the Ru.", "Band gap (rev-vdW-DF2): none, so it is a metal. The density of states at the Fermi level, averaged over about 0.1 eV, is 0.43 per eV per atom."]}, "run_times": {"this_calculation": ["VASP, rev-vdW-DF2 single point, 23 runs: from 46 s (15 atoms, 108 k-points, light settings) to 10 min (30 atoms, 64 k-points, spin-polarised, light settings) on 32 vCPUs, summing to 70 min.", "The learned potential PET-OMat, finite-difference Hessian to precondition DFT's relaxation, 2 runs (15 atoms): 11 to 12 s each on 4 vCPUs (Intel Xeon).", "VASP, rev-vdW-DF2 relaxation, 2 runs (15 atoms, 108 k-points, spin-polarised, 4 steps): 6.2 to 6.4 min each on 32 vCPUs (AMD EPYC).", "VASP, rev-vdW-DF2 single point with band energies (15 atoms, 245 k-points, bands at 90 k-points, spin-polarised): 6.6 min on 32 vCPUs (AMD EPYC).", "Together these used 48 vCPU-hours."]}}